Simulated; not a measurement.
{"formula": "AuSc3N2", "space_group": "P6_3/mmc", "property": "band gap", "method": {"name": "HSE06, without phonons or spin–orbit coupling", "program": "dft", "known_error": "In our tests HSE06 left no gap in two magnets that are measured to have one of about 1 eV or more."}, "notes": ["The calculation keeps the crystal's symmetry, so it could miss a gap that needs orbitals or charges to order, or atoms to pair."], "caution": "The crystal's structure or ground state is in some doubt; see the notes after the results.", "structure": {"cell": {"a": 3.212, "c": 19.154}, "sites": [["Au", "2b", 0, 0, 0.25], ["Sc", "2a", 0, 0, 0], ["Sc", "4f", "1/3", "2/3", 0.1316], ["N", "4f", "1/3", "2/3", 0.5694]], "relaxed_in": "r²SCAN", "starting_structure": "a calculated one from the Open Quantum Materials Database"}, "values": {"band_gap_eV": 0.0}, "ground_state": {"method": "r²SCAN", "program": "dft", "energy_above_hull_meV_per_atom": 116, "band_gap_eV": 0.0, "band_gap_with_spin_orbit_eV": 0.0, "magnetic_order": "ferromagnetic", "kind_of_order_is_decided_in_this_method": false}, "notes_on_the_results": {"notes": ["Neither spin has a gap at the Fermi level in HSE06.", "The remaining notes are on the crystal's structure and ground state.", "The magnetic order is undecided, since a rougher run with opposed spins, which are slight within the atomic spheres, ended near or below parallel spins and wasn't followed up. DFT often gives a metal weak moments that the real one lacks, so this one's may not be real."]}, "run_times": {"this_property": ["HSE06 single point with band energies (12 atoms, 162 k-points, bands at 9 k-points, spin-polarised): 81 s on 16 vCPUs (AMD EPYC)."]}}